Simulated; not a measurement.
{"formula": "YAuSb", "space_group": "P6_3/mmc", "property": "plasma frequency and Fermi velocity", "method": {"name": "r²SCAN", "program": "The DFT code and BoltzTraP2 26.3.1", "known_error": "In our tests on 28 metals, its plasma frequencies missed the measured ones by 13% in the median and were mostly too high, most of all in the magnets Fe and FeSn, at 1.7 and 2.6 times the measured."}, "notes": ["BoltzTraP2 interpolated the bands from 7056 irreducible k-points. The sums over the Fermi surface are at 300 K, without spin–orbit coupling. The plasma frequency is Drude's, unscreened. All electrons are taken to have one mean free path λ, which isn't calculated. Correlations that make electrons heavier are left out."], "caution": "Some of these results are doubtful; see the notes after them.", "structure": {"cell": {"a": 4.529, "c": 16.618}, "sites": [["Y", "2a", 0, 0, 0], ["Y", "2b", 0, 0, 0.25], ["Au", "4f", "1/3", "2/3", 0.1644], ["Sb", "4f", "1/3", "2/3", 0.6067]], "relaxed_in": "r²SCAN", "starting_structure": "a calculated one, made by putting other elements into a structure from the Materials Project or the Crystallography Open Database and relaxing it with the learned potential PET-OMat"}, "values": {"plasma_frequency_eV": 0.68, "rms_fermi_velocity_1e5_m_per_s": 3.6, "resistivity_times_mean_free_path_1e-16_ohm_m2": 436, "lowest_plasma_frequency_eV": 0.6, "highest_plasma_frequency_eV": 0.71, "resistivity_times_mean_free_path_along_best_axis_1e-16_ohm_m2": 404, "resistivity_times_mean_free_path_along_worst_axis_1e-16_ohm_m2": 518}, "ground_state": {"method": "r²SCAN", "program": "dft", "energy_above_hull_meV_per_atom": 12, "magnetic_order": "none"}, "notes_on_the_results": {"notes": ["The plasma frequency is 0.71 eV in the ab plane and 0.60 along c, with a root mean square of 0.68. On their own k-mesh, these sums have 0.033 states per eV and atom at the Fermi level.", "The resistivity times λ is 404 × 10⁻¹⁶ Ω m² in the ab plane and 518 along c, with a harmonic mean of 436.", "In this method it has few carriers, whose number rests on a slight overlap of the bands, so these figures are only rough.", "The remaining notes are on the crystal's structure and ground state.", "The ground state's bands, in r²SCAN, touch or overlap only slightly, and that functional can close a real gap."]}, "run_times": {"this_property": ["r²SCAN single point with band energies (12 atoms, 243 k-points, bands at 28 k-points): 14 s on 4 vCPUs (AMD EPYC).", "r²SCAN single point with band energies, 20 runs (12 atoms, 243 k-points): from 11 s (bands at 81 k-points) to 50 s (bands at 1,008 k-points) on 16 vCPUs (AMD EPYC), summing to 11 min.", "BoltzTraP2, band interpolation and Boltzmann transport, 6 runs (12 atoms, 7 bands): from 3 s (28 irreducible k-points) to 94 s (2,700 irreducible k-points) on 4 vCPUs (AMD EPYC), summing to 2.0 min.", "BoltzTraP2, band interpolation and Boltzmann transport (12 atoms, 7 bands, 7,056 irreducible k-points): 5.4 min on 32 vCPUs (AMD EPYC).", "Together these used 5.9 vCPU-hours."]}}